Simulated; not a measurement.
{"formula": "ZnGa2Te4", "space_group": "I-42m", "property": "band gap", "method": {"name": "HSE06, without phonons or spin–orbit coupling, but for the values that name the coupling", "program": "dft", "known_error": "In our tests on 150 semiconductors to which it gave 1 to 4 eV, HSE06 missed the measured gap by 0.3 eV on average, and was up to about 1 eV too narrow in ionic ones."}, "notes": ["The change that spin–orbit coupling makes to the gap is from HSE06 made self-consistent with it.", "In our tests on 16 gaps under 4 eV, HSE06 with the coupling was 0.2 eV narrower than measured on average, and it can be 1 eV narrower in an ionic crystal.", "Coordinates of k are in the reciprocal axes of the conventional cell."], "caution": "The crystal's structure or ground state is in some doubt; see the notes after the results.", "values": {"band_gap_eV": 1.28, "gap_type": "indirect", "valence_top_at": "Γ", "conduction_bottom_at": "zone-boundary point k = (0.5, 0.5, 0)", "least_direct_gap_eV": 1.35, "least_direct_gap_at": "Γ", "band_gap_with_spin_orbit_eV": 0.99, "least_direct_gap_with_spin_orbit_eV": 1.05}, "measured": ["Measured on ZnGa2Te4 (defect chalcopyrite, I-4): band gap 1.35 eV (298 K, structure assignment uncertain).", "Measured on ZnGa2Te4 (defect chalcopyrite, I-4): band gap 1.35 eV (298 K, structure uncertain).", "Measured on ZnGa2Te4 (phase not stated): band gap 1.35 eV (298 K, structure uncertain).", "Measured on ZnGa2Te4 (defect chalcopyrite, I-4): band gap 1.35 eV (298 K).", "Measured on ZnGa2Te4 (phase not stated): band gap 1.35 eV (298 K, defect chalcopyrite structure uncertain)."], "structure": {"cell": {"a": 5.905, "c": 12.02}, "sites": [["Zn", "2a", 0, 0, 0], ["Ga", "4d", 0, 0.5, 0.25], ["Te", "8i", 0.232, 0.232, 0.3836]], "relaxed_in": "r²SCAN+rVV10", "starting_structure": "a calculated one from the Alexandria database"}, "ground_state": {"method": "r²SCAN+rVV10", "program": "dft", "energy_above_hull_meV_per_atom": 7, "band_gap_eV": 0.88, "band_gap_with_spin_orbit_eV": 0.62, "magnetic_order": "none"}, "notes_on_the_results": {"notes": ["The remaining notes are on the crystal's structure and ground state.", "The crystal lies 7 meV per atom above another structure of this formula, one from the Materials Project in space group I-4."]}, "run_times": {"this_property": ["HSE06 single point with band energies, 2 runs (7 atoms): 8 s (16 k-points, bands at 1 k-point) and 21 s (75 k-points, bands at 3 k-points) on 16 vCPUs (AMD EPYC).", "HSE06+SOC single point with band energies (7 atoms, 16 k-points, bands at 1 k-point): 48 s on 16 vCPUs (AMD EPYC).", "Together these used 21 vCPU-minutes."]}}